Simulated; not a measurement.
{"formula": "CdGaSbS", "space_group": "R3m", "property": "Pockels effect", "method": {"name": "r²SCAN perturbation theory for χ⁽²⁾, the Raman tensors and the Born charges, and r²SCAN+rVV10 finite displacements for the vibrations at Γ, in a clamped cell at 0 K and at low optical frequency", "program": "The DFT code, with our own scripts for combining those by Veithen, Gonze and Ghosez's formula", "known_error": "The error of these figures isn't known, since our tests against measurement counted no such run."}, "notes": ["If spin–orbit coupling, which this response leaves out, makes the real gap narrower than r²SCAN's is without it, the electrons' response is probably larger, and if it closes or inverts the gap these values don't hold.", "The remaining notes are on the crystal's structure and ground state.", "Without spin–orbit coupling, a narrow gap in r²SCAN+rVV10 of a compound of Sb, Te, Hg or Tl can be too wide as well as too narrow.", "With spin–orbit coupling a gap in r²SCAN+rVV10 is usually too narrow, so it needn't be nearer the real one than the gap without."], "caution": "Some of these results are doubtful; see the notes after them.", "values": {"largest_r_pm_per_V": null, "largest_n3r_pm_per_V": null, "largest_n3r_over_the_permittivity_along_the_field_pm_per_V": null}, "structure": {"cell": {"a": 4.239, "c": 20.65}, "sites": [["Cd", "3a", 0, 0, 0], ["Ga", "3a", 0, 0, 0.489], ["Sb", "3a", 0, 0, 0.8655], ["S", "3a", 0, 0, 0.3762]], "relaxed_in": "r²SCAN+rVV10", "starting_structure": "a calculated one, made by putting other elements into a structure from the Materials Project or the Crystallography Open Database and relaxing it with the learned potential PET-OMat"}, "ground_state": {"method": "r²SCAN+rVV10", "program": "dft", "energy_above_hull_meV_per_atom": 14, "magnetic_order": "none"}, "notes_on_the_results": {"notes": ["This run failed a check, so its figures are only in these notes, as calculated, and aren't given as values. In r²SCAN+rVV10 the least direct gap is only 0.52 eV, under our limit of 0.7 eV, below which a response of third order depends strongly on the gap, and may not be converged.", "The electrons' response keeps r²SCAN's own gap, which is about 0.6 eV on its k-mesh, though a mesh can miss the band edges. The cell is clamped, as above its acoustic resonances, so the part that a piezoelectric strain adds is left out.", "r in pm/V, with its electrons' and its ions' parts in brackets, and x along a and z along c: r₃₃ = +2.92 (+3.78, −0.86), r₂₂ = −2.23 (−2.84, +0.61), r₁₃ = −0.43 (−0.17, −0.26), r₅₁ = −0.15 (−0.19, +0.04), and symmetry gives the rest.", "The largest coefficient for any polarisation of the light and direction of the field is 2.92 pm/V, for light polarised along c and a field along c. The clamped permittivity along that field is 11.7.", "Of that coefficient, taken as positive, the electrons give +3.78 pm/V and the ions −0.86. The ions' largest parts come from the vibrations at 150 cm⁻¹ (−0.94 pm/V, with its kinetic energy 63% on Cd and 22% on Ga) and 307 cm⁻¹ (+0.16 pm/V, with 73% on S and 26% on Ga).", "The electrons' refractive index n at low frequency is 3.116 for light polarised across c and 2.872 along it. A field E changes the refractive index n by −n³rE/2.", "The product n³r reaches 69.2 pm/V, for about the same light and field as r.", "The ratio of n³r to the clamped permittivity along the field reaches 5.90 pm/V, for about the same light and field as r."]}, "run_times": {"this_property": ["r²SCAN DFPT Raman tensors and χ⁽²⁾ with their ground state (4 atoms, 6×6×6 k-mesh, 10×10×10 k-mesh for the density and further k-points of its own for the field's response): 3.1 min on 16 vCPUs (AMD EPYC).", "r²SCAN+rVV10 finite-difference Γ-point phonons with their ground state (4 atoms, 392 k-points): 28 s on 16 vCPUs (AMD EPYC).", "r²SCAN DFPT permittivity and Born charges with their ground state (4 atoms, 392 k-points, further k-points of its own for the field's response): 37 s on 16 vCPUs (AMD EPYC).", "Together these used 67 vCPU-minutes."]}}